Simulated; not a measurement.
{"formula": "SrZn3Sn3", "space_group": "R-3m", "property": "Mössbauer parameters", "of": {"nucleus": "119Sn"}, "method": {"name": "r²SCAN", "program": "dft", "known_error": "In our tests its isomer shifts missed 27 measured ones by 0.12 mm/s on average, and its splittings were typically a quarter off, and too large for tin(II)."}, "notes": ["The parameters are for atoms at rest. Velocities are for the γ ray of 23.87 keV. The splitting has the sign of eQVzz, for the excited level's tabulated quadrupole moment Q of −132 mb (Stone, IAEA, INDC(NDS)-0833, 2021).", "The isomer shift is against CaSnO₃ or SnO₂, from the density at the nucleus by a straight line that is fitted to the measured shifts of 27 sites. How well it ranks similar crystals hasn't been tested.", "Spin–orbit coupling is left out, which can move the gradients at and beside Sn. In our tests it moved some heavy elements' by next to nothing, and Bi's in Bi₂Se₃ by over half.", "The remaining notes are on the crystal's structure and ground state.", "r²SCAN puts grey tin, the reference for Sn, about 0.1 eV per atom too far below white tin, the metal (against the real difference in Mehl et al., arXiv:2010.07168). So a metal's formation energy can be about 0.1 eV too high for each Sn atom, as our fit to measured intermetallics also finds, with a wide scatter. That changes its energy above the hull only where elemental Sn is a competing phase."], "structure": {"cell": {"a": 6.694, "c": 26.17}, "sites": [["Sr", "6c", 0, 0, 0.1991], ["Zn", "18h", 0.1288, 0.8712, 0.6863], ["Sn", "18h", 0.1587, 0.8413, 0.5791]], "relaxed_in": "r²SCAN", "starting_structure": "a calculated one from the Alexandria database"}, "values": {"sites": {"Sn": {"isomer_shift_mm_per_s": 2.38, "quadrupole_splitting_mm_per_s": -1.42, "Vzz_1e21_V_per_m2": 16.2, "asymmetry": 0.6, "Vzz_axis": "at right angles to c"}}}, "ground_state": {"method": "r²SCAN", "program": "dft", "energy_above_hull_meV_per_atom": 113, "magnetic_order": "none"}, "notes_on_the_results": {"notes": ["At Sn, a coarser mesh of k-points changes the quadrupole splitting by 0.07 mm/s.", "By Löwdin's projections, Sn's valence shell holds 1.59 s and 2.98 p electrons, of which the p orbital along the axis of Vzz holds 0.77 electrons, and the two across it 1.10 each on average. These counts move charge from anions to cations, so they compare only between sites with like neighbours, and to about 0.03 electron. In our tests such counts followed large changes of a gradient, but not always those of about 10%. In a few test crystals an s electron was worth about +3.6 mm/s of shift, and a p electron −0.4.", "The remaining notes are on the crystal's structure and ground state.", "The crystal's relaxation began in space group R-3 with 14 atoms in the primitive cell, and ended within 0.03 Å of the higher symmetry of space group R-3m."]}, "run_times": {"this_property": ["r²SCAN single point with electric field gradients, 2 runs (14 atoms): 17 s (320 k-points) and 31 s (675 k-points) on 16 vCPUs (Intel Xeon).", "r²SCAN single point (14 atoms, 320 k-points): 24 s on 16 vCPUs (Intel Xeon).", "Together these used 19 vCPU-minutes."]}}